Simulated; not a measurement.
{"formula": "Sr3AgIn", "space_group": "Cmcm", "property": "optical response and colour of a metal", "method": {"name": "r²SCAN", "program": "dft", "known_error": "In our tests on 21 metals, its reflectance near 633 nm missed the measured one by 4 percentage points in the median, but by 19 to 28 in copper, TiN and AuAl₂, and in an earlier test by 38 in VN."}, "notes": ["The spectrum is that of independent particles, without local fields or spin–orbit coupling. The free electrons' damping isn't calculated, but taken as 0.1 eV. The transitions between bands are smeared by 0.1 eV, and their lifetimes, which would smooth peaks and dips, are left out.", "A reflectance is a flat surface's at normal incidence, and the colour is that of its mirror reflection in daylight. They and ε are means over polarisations. The film is free-standing and has that mean ε, and the sunlight is AM1.5G. The sphere is far smaller than the wavelength, and a value for a range is a mean over photon energy. The dip is the lowest clear local minimum from 390 to 750 nm, and its place is only rough.", "r²SCAN puts the filled d bands of Ag too high, so any transitions from them begin too low, in a true metal by some tenths of an eV. Local fields would change ε most for light polarised perpendicular to its layers.", "The lowest plasmon is taken as the first energy at which ε₁ rises through zero with an ε₂ under 2, or under 5 if that zero is sharp. The strongest peak of energy loss can lie far higher. Over 8 eV ε₁ often grazes zero, so the plasmon can be many eV wide, and another zero could have counted. Its energy hasn't been tested against measurement."], "structure": {"cell": {"a": 5.708, "b": 22.424, "c": 5.696}, "sites": [["Sr", "4c", 0, 0.0757, 0.25], ["Sr", "4c", 0, 0.2491, 0.25], ["Sr", "4c", 0, 0.4218, 0.25], ["Ag", "4c", 0, 0.6611, 0.25], ["In", "4c", 0, 0.8411, 0.25]], "relaxed_in": "r²SCAN", "starting_structure": "a calculated one from the Alexandria database"}, "values": {"unscreened_plasma_energy_of_free_electrons_eV": 3.1, "least_unscreened_plasma_energy_over_polarisations_eV": 2.72, "polarisation_of_plasmon_and_onset": "along c", "lowest_plasmon_eV": 9.19, "interband_onset_eV": null, "reflectance_percent": {"450 nm": 46, "550 nm": 48, "633 nm": 63, "650 nm": 64}, "permittivity_at_633_nm": {"ε1": -6.6, "ε2": 7.1}, "dip_in_reflectance": {"wavelength_nm": 520, "reflectance_percent": 41}, "interband_ε2": {"0.5 eV": 67, "0.75 eV": 35, "1 eV": 23, "1.25 eV": 18, "1.5 eV": 14, "2 eV": 6.6, "3 eV": 5.1, "5 eV": 3.6}, "plasmonic_quality_−ε1/ε2_at_633_nm": 0.93, "colour_CIELAB": {"L*": 77, "a*": 12, "b*": 6, "C*": 14}, "sunlight_absorbed_by_an_opaque_piece_percent": 39, "daylight_through_a_10_nm_film_percent": 54, "width_of_hyperbolic_range_eV": 0.0, "absorption_of_a_small_sphere_in_water_um2_per_um3": {"400 to 700 nm": 41, "700 to 1350 nm": 7.6}, "mean_interband_ε2_from_800_to_2500_nm": 27}, "ground_state": {"method": "r²SCAN", "program": "dft", "energy_above_hull_meV_per_atom": 63, "magnetic_order": "none"}, "notes_on_the_results": {"notes": ["The free electrons' plasma energy is 3.10 eV (3.2 along a, 2.7 along b and 3.4 along c). The plasmon is given for light polarised along c, where the crystal conducts best. That polarisation's ε₁ first rises through zero at 4.25 eV, but with an ε₂ of 3.0 that is too damped to count as a plasmon. With such a loss a zero counts only if its width is under a fifth of its energy, and this one's width is 4.08 eV. The lowest zero that is sharp, or has little loss, is the plasmon at 9.19 eV.", "Up to 8 eV, the mean ε₂ of the transitions between bands has local peaks of 6.6 at 2.6 eV and 4.0 at 4.7 eV. For light polarised along c, the ε₂ of the transitions between bands is already over 1 at 0.3 eV, the lowest energy that is looked at, so no onset is given. A clear window, in which it stays under 1 just above the plasmon, is looked for only where the plasmon lies under 5 eV.", "At 633 nm, by axis, ε is −7.5 + 8.4i along a, −6.6 + 4.5i along b and −5.7 + 8.5i along c. Depending on the polarisation, it reflects 64% along a, 69% along b and 58% along c, a contrast of 11 points.", "Between 0.5 and 5 eV, a small sphere of it in water absorbs with its most prominent peak at 3.64 eV, where its cross-section for each volume is 87 μm² per μm³ and ε is −2.1 + 3.6i for the polarisation that absorbs most. The sphere's plasmon needs ε₁ near −3.5 and a small ε₂.", "From 4.07 eV to 4.43 eV, ε₁ is negative for one polarisation and positive for another, and that is the widest of several such stretches. But to count as hyperbolic it has to be larger in size than ε₂ in both, and no such range is 0.05 eV wide. Within that stretch it comes nearest at 4.12 eV, where ε is −0.14 + 2.9i along a, 0.26 + 2.6i along b and −0.29 + 2.8i along c."]}, "run_times": {"this_property": ["r²SCAN single point with independent-particle optics (10 atoms, 160 k-points, 40-point k-mesh for the optics, 190 bands, k·p interpolation between the k-points): 2.0 min on 4 vCPUs (AMD EPYC)."]}}